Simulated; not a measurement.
{"formula": "Li4RuIrO6", "space_group": "C2", "property": "effective masses", "method": {"name": "r²SCAN without spin–orbit coupling or phonons, as the bare bands' conductivity masses, averaged over each edge's carriers at 300 K", "program": "The DFT code and BoltzTraP2 26.3.1"}, "notes": ["A carrier's mass is the harmonic mean over directions.", "The distance to the next band is the least at one k-point, among the states within 0.1 eV of the edge.", "The moments are held in their order, which a real crystal may have lost at 300 K. Another order, even of nearly the same energy, can halve or double a heavy mass.", "Values are capped at 50 mₑ. A heavier mass is only rough, and the interpolation's noise can make it far too light.", "The remaining notes are on the crystal's structure and ground state.", "The ground state's two gaps alone don't show whether spin–orbit coupling has inverted the bands.", "With spin–orbit coupling a gap in r²SCAN is usually too narrow, unless the bands are inverted, so it needn't be nearer the real one than the gap without.", "The magnetic orders were compared without spin–orbit coupling, which is strong on Ru and Ir, and can change which is lowest.", "r²SCAN can choose the wrong magnetic order, or give one to a crystal that really has none."], "caution": "Some of these results are doubtful; see the notes after them.", "values": {"electron_mass_mₑ": 3.9, "electron_masses_by_direction_mₑ": {"along a": 2.5, "along b": 2.7, "normal to the ab plane": "over 50"}, "electron_density_of_states_mass_mₑ": 7.6, "effective_density_of_conduction_states_at_300_K_per_cm3": 5.3e+20, "distance_to_the_next_conduction_band_of_its_spin_eV": 0.2, "hole_mass_mₑ": 3.7, "hole_masses_by_direction_mₑ": {"along a": 2.3, "along b": 2.8, "normal to the ab plane": "over 50"}, "hole_density_of_states_mass_mₑ": 8.2, "effective_density_of_valence_states_at_300_K_per_cm3": 5.9e+20, "distance_to_the_next_valence_band_of_its_spin_eV": 0.06}, "structure": {"cell": {"a": 5.054, "b": 8.748, "c": 5.123, "beta": 109.17}, "sites": [["Li", "2a", 0, 0, 0], ["Li", "2a", 0, 0.3185, 0], ["Li", "2a", 0, 0.6582, 0], ["Li", "2b", 0, 0.1585, 0.5], ["Ru", "2b", 0, 0.8254, 0.5], ["Ir", "2b", 0, 0.4918, 0.5], ["O", "4c", 0.2381, 0.6626, 0.7381], ["O", "4c", 0.2435, 0.9854, 0.7373], ["O", "4c", 0.2444, 0.8271, 0.2644]], "relaxed_in": "r²SCAN", "starting_structure": "a calculated one from the Open Quantum Materials Database"}, "ground_state": {"method": "r²SCAN", "program": "dft", "energy_above_hull_meV_per_atom": 17, "magnetic_order": "antiferromagnetic"}, "notes_on_the_results": {"notes": ["Spin–orbit coupling, which is left out, takes much of r²SCAN's gap, so the real masses may be far from these, and even several times lighter.", "Electrons: 2.49 mₑ along a, 2.69 along b and 800 normal to the ab plane, with a harmonic mean of 3.87. Their density-of-states mass, with all bands and valleys, is 7.64 mₑ. At the edge's own wavevector, the next band of its spin lies 0.58 eV higher. Among the states within 0.1 eV of the edge, that vertical distance falls to about 0.20 eV.", "Holes: 2.28 mₑ along a, 2.79 along b and 50 normal to the ab plane, with a harmonic mean of 3.67. Their density-of-states mass, with all bands and valleys, is 8.24 mₑ. At the edge's own wavevector, the next band of its spin lies 0.29 eV lower. Among the states within 0.1 eV of the edge, that vertical distance falls to about 0.06 eV.", "The gap of these bands, 0.33 eV, is well under HSE06's, 1.06, but HSE06 can overstate the gaps of such compounds, so either may be the nearer.", "The real crystal may be a metal, without these band edges.", "The magnetic cell is twice as large as the crystal's primitive cell. That folds the bands, so the next band can be the same one, brought from another wavevector.", "The remaining notes are on the crystal's structure and ground state.", "Without a U, the gap in r²SCAN of a compound with moments on an open d shell can be several times too narrow."], "on_the_method": {"known_error": "We have no test on magnets or on bands as narrow as its electrons' and holes', whose masses depend strongly on the functional, and whose real carriers often hop as small polarons."}}, "run_times": {"this_property": ["r²SCAN single point with band energies, 6 runs (24 atoms, 225 k-points, spin-polarised): from 25 s (bands at 1 k-point) to 2.7 min (bands at 320 k-points) on 16 vCPUs, summing to 9.2 min.", "BoltzTraP2, band interpolation and Boltzmann transport (24 atoms, 16 bands, 603 irreducible k-points): 10 s on 4 vCPUs (AMD EPYC).", "Together these used 2.5 vCPU-hours."]}}